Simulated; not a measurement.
{"formula": "SrN2", "space_group": "I4/mmm", "property": "pair of antisites", "of": {"defect": "N and Sr on each other's sites", "ends_as": "another defect, in which an exchanged atom lies far from the site that it was given", "charge": 0}, "method": {"name": "r²SCAN supercell, relaxed in a fixed cell", "program": "dft", "known_error": "It wasn't checked against measurement; in our tests larger cells changed it by up to 0.52 eV, and may change it by more where the two atoms aren't neighbours or leave their sites."}, "notes": ["Two nearby atoms of unlike elements, from among N and Sr, were exchanged in an antiferromagnetic supercell of 48 atoms that repeats every 9.9 Å, and all atoms were relaxed in the fixed cell.", "The remaining notes are on the crystal's structure and ground state.", "The measured crystal that matches it was made under high pressure, and may be only metastable at normal pressure.", "r²SCAN makes azides too stable beside N₂. So an azide can seem stable though the real one would release energy by giving off N₂."], "caution": "The crystal's structure or ground state is in some doubt; see the notes after the results.", "structure": {"cell": {"a": 3.832, "c": 6.302}, "sites": [["Sr", "2a", 0, 0, 0], ["N", "4e", 0, 0, 0.4001]], "relaxed_in": "r²SCAN", "starting_structure": "a measured one from the Crystallography Open Database"}, "values": {"energy_to_exchange_two_nearby_atoms_eV": 7.3}, "ground_state": {"method": "r²SCAN", "program": "dft", "energy_above_hull_meV_per_atom": 0, "magnetic_order": "antiferromagnetic"}, "notes_on_the_results": {"notes": ["The cheapest pair that stays exchanged is N–Sr (3.78 Å), whose exchange takes 7.30 eV.", "The exchanged Sr ends 1.6 Å from the site that it was given, so the energy is that of what the swap turns into, and not of a plain pair of antisites. The distances that shorten by 0.4 Å or more, to under 3.6 Å, are 2 Sr–Sr from 4.16 to 3.10 Å, 1 N–N from 2.52 to 1.13 Å, 1 Sr–Sr from 3.83 to 3.29 Å, 2 N–Sr from 3.30 to 2.55 Å, 1 N–Sr from 4.59 to 2.63 Å, 2 N–Sr from 3.30 to 2.77 Å and 16 more, which may include new bonds. In all, 2 Sr and 3 N move by 0.7 to 1.8 Å.", "It has a net moment of 2.31 μB.", "One Sr lies 5.4 Å away, about as far as the supercell reaches, yet its bond to one N, which is 4.2 Å from the defect, goes from 2.78 to 2.62 Å. So the distortion may be that of the defect and its copies together, and a lone one's may differ. A learned potential (PET-OMat) gave DFT its first guess. It also pushed the atoms around this pair to look for other minima, and the lowest that it reached in that way led DFT to the form that counts. Also relaxed: N–Sr (3.78 Å) from its first guess, 0.34 eV higher. That comparison is only on the relaxation's coarser k-points. N–Sr (2.78 Å) and N–Sr (2.52 Å) don't count, since on relaxing one of the two atoms goes back to its own site. But the exchange of N–Sr (2.78 Å) then leaves another defect, with an atom of N 1.0 Å from the nearest N site. That takes only about 3.0 eV, on the relaxation's k-points and with no further check, so the crystal may disorder more easily than its swap suggests.", "The remaining notes are on the crystal's structure and ground state.", "Only some starts reach its moments, and DFT often gives such a metal moments that the real one lacks, so this one's may not be real.", "The ground state's bands, in r²SCAN, touch or overlap only slightly, and that functional can close a real gap."]}, "run_times": {"this_property": ["The learned potential PET-OMat, relaxations of a supercell with an antisite pair, 2 runs (48 atoms): 41 s (2 defect positions) and 93 s (1 defect position) on 16 vCPUs (AMD EPYC).", "r²SCAN relaxation in a fixed cell, 5 runs (48 atoms, 3×3×3 k-mesh, spin-polarised): from 43 s (6 steps) to 4.3 min (25 steps) on 16 vCPUs (AMD EPYC), summing to 12 min.", "r²SCAN single point, 2 runs (6 atoms, spin-polarised): 9 s (216 k-points) and 17 s (1,536 k-points) on 4 vCPUs (Intel Xeon).", "r²SCAN single point (48 atoms, 192 k-points, spin-polarised): 5.0 min on 16 vCPUs (AMD EPYC).", "Together these used 5.3 vCPU-hours.", "Its runs, timed or not, include those on the perfect crystal."]}}